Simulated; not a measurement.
{"material": "amorphous SiO₂/largely crystalline HfO₂ with an oxide layer of 75% Ba and 25% Cs", "family": "dipole layers between amorphous silica and largely crystalline hafnia", "design": {"dopant": "Ba", "codopant": "Cs", "share": 25}, "added_cations_1e14_per_cm2": {"Ba": 5.44, "Cs": 1.81}, "method": "Learned potentials made this structure. NEP89 quenched the two films, and PET-MAD relaxed them, and then, with every mass set to 25 u, melted the middle of the stack at 5000 K, held it at 3200 K for 4.5 ps, cooled it to 1400 K in 9 ps and then to 100 K, and relaxed it. r²SCAN at 500 eV (PAW, Γ point, dipole correction) then relaxed it for up to 12 steps, towards 0.12 eV/Å. Atoms tagged 0 stayed where the potentials put them, and those tagged 2 moved as one body. The undoped stacks' and crystalline oxides' values were calculated beforehand in the DFT code, with the same PAW files. A threshold shift is the vacuum step of a blank, which is the same stack with a layer of HfO₂, less this stack's.", "check_against_measurements": "This method missed its check: for six elements, differences between mean shifts were 0.32 V off, where 0.25 was allowed and predicting no change gives 0.44. That supports a large change's direction, and not its size. The other quantities are unchecked. No measured shift was compared for Ba. No measured shift was compared for Cs.", "limits": "There is no silicon channel, gate metal or fixed charge, and the layer was put at the interface by hand. The potentials have no explicit long-range electrostatics. PET-MAD's energies favour large dipoles more than r²SCAN's do, so it probably exaggerates differences between layers. The slab's free faces can set its gap. The melt's height is fixed by an assumed volume for each oxide, which the added thickness mostly repeats.", "note": "This is one small glass. Its step scatters from glass to glass by 0.6 to 1.2 V, depending on the layer, so only the mean of many is a prediction. A state's shares are as the DFT code divides it among the atoms, and another division would give other shares.", "zero_of_the_shifts": "The blank only adds HfO₂ to HfO₂, which should shift nothing, yet its vacuum step lies 0.26 ± 0.05 V from that of the stack with no layer, for an unknown cause. So the zero of these shifts is unsure by about that much, and those from the blank were mostly more negative than the measured ones.", "threshold_shift_of_all_cells_V": {"mean": -1.542, "standard_error": 0.089, "cells": 127, "mean_from_the_stack_with_no_layer": -1.273}, "r2SCAN": {"vacuum_step_hafnia_less_silica_eV": 0.575, "slab_gap_eV": 3.405, "highest_filled_state_shares": {"O": 0.94, "Si": 0.0, "Hf": 0.05, "Cs": 0.0, "Ba": 0.01}, "lowest_empty_state_shares": {"O": 0.68, "Si": 0.15, "Hf": 0.01, "Cs": 0.02, "Ba": 0.15}, "threshold_shift_V": -1.958, "largest_force_left_eV_per_angstrom": 0.061, "dopants": {"Ba": {"effective_coordination_number": 4.8, "oxygen_bond_angstrom": 2.628, "share_of_its_oxygens_on_Si": 0.5, "share_of_its_oxygens_on_Hf": 0.59}, "Cs": {"effective_coordination_number": 6.11, "oxygen_bond_angstrom": 3.064, "share_of_its_oxygens_on_Si": 0.83, "share_of_its_oxygens_on_Hf": 0.33}}, "Si_O_Si_bridges": 43, "oxygens_on_one_Si": 10, "O_O_bonds": 0}, "structure_from_the_learned_potentials": {"cell_angstrom": [10.5, 10.5, 30.0], "elements": "O O O O O O O O Si O Si O O O Si O Si O O Si O Si O O Si Si Si O O O Si O O O Si O Si O O O Si O O O O O O O O Si Si Si Si O Si O O O O Si O O Si O Si O Si O O O Si Si Hf O O Hf Hf O O O O Hf O O O O O Hf O Hf O O O O Hf O O Hf O Hf O Hf O O O O O O Hf O O O O Hf Hf Hf O Hf O O Hf O O O Hf O Hf O O O Hf Hf O O Hf O Hf O O O Hf O Hf O Cs Ba O O O Ba Ba O O O Ba O Ba Cs Ba", "tags": "001010101101101100101000000111100101010101101000101000101111001110101011212122221212212111121121211212122211222212112122112122122122112111121211111111111111111", "positions_angstrom": [[5.346, 7.885, 5.555], [6.791, 5.822, 5.955], [7.491, 7.762, 11.851], [0.037, 2.566, 6.771], [6.594, 7.046, 14.256], [3.437, 4.273, 8.19], [9.942, 4.712, 9.748], [1.665, 0.792, 5.802], [3.718, 8.552, 11.58], [6.156, 0.67, 10.285], [1.586, 2.216, 6.565], [7.334, 5.137, 9.96], [10.073, 7.778, 11.018], [2.336, 8.826, 7.301], [7.215, 10.212, 9.464], [0.037, 3.582, 12.109], [7.77, 0.373, 6.403], [4.191, 5.452, 5.931], [8.21, 4.662, 12.431], [1.474, 7.513, 7.777], [4.525, 1.922, 12.232], [8.383, 5.905, 6.225], [7.542, 0.557, 7.999], [5.347, 9.317, 7.751], [9.937, 8.491, 6.015], [5.214, 8.133, 8.866], [2.143, 9.734, 5.94], [10.152, 5.347, 14.153], [4.818, 7.873, 12.548], [4.102, 8.222, 10.025], [8.805, 8.699, 11.602], [5.153, 6.782, 7.95], [8.458, 3.424, 8.09], [4.241, 2.38, 9.721], [2.932, 2.97, 9.004], [2.176, 7.998, 11.816], [5.375, 6.476, 6.353], [2.296, 1.197, 13.638], [8.534, 5.994, 7.85], [9.35, 9.306, 12.977], [9.028, 3.075, 6.592], [3.645, 10.093, 11.977], [1.762, 3.373, 10.1], [8.937, 9.77, 6.104], [1.254, 5.694, 11.323], [9.098, 7.178, 5.478], [3.725, 9.862, 5.499], [1.899, 6.135, 6.998], [6.442, 3.104, 11.179], [8.52, 4.809, 8.96], [6.278, 7.084, 12.718], [2.922, 4.879, 6.759], [5.168, 9.394, 6.122], [10.449, 7.977, 7.469], [3.756, 0.774, 13.143], [0.84, 8.941, 5.236], [6.655, 8.647, 9.499], [3.092, 5.741, 16.435], [4.744, 0.506, 14.381], [3.793, 4.414, 17.107], [6.382, 10.398, 5.689], [2.355, 1.893, 7.951], [1.082, 7.239, 10.854], [5.862, 5.619, 12.047], [6.964, 4.601, 11.438], [8.192, 1.866, 5.895], [5.342, 1.968, 10.832], [2.261, 3.598, 5.967], [1.607, 7.307, 9.349], [8.988, 4.465, 5.74], [0.607, 4.312, 10.774], [9.465, 4.152, 13.364], [3.981, 2.404, 24.339], [1.752, 1.976, 18.932], [2.692, 4.157, 24.709], [5.593, 7.868, 19.47], [1.315, 4.156, 23.239], [0.193, 9.407, 22.943], [7.973, 5.9, 22.749], [7.967, 9.401, 22.748], [4.51, 2.069, 19.679], [3.977, 9.404, 24.34], [4.49, 7.818, 17.794], [5.446, 5.905, 22.942], [5.132, 7.654, 24.76], [6.82, 4.086, 21.09], [2.719, 9.405, 22.757], [5.515, 4.003, 19.474], [6.437, 5.95, 19.297], [2.53, 7.499, 17.282], [0.46, 7.578, 17.112], [7.937, 7.653, 24.701], [6.913, 0.654, 21.012], [6.983, 9.327, 19.019], [1.314, 7.657, 23.241], [9.55, 1.988, 18.918], [2.686, 0.655, 24.711], [2.826, 9.186, 20.658], [1.472, 7.649, 21.109], [3.983, 5.904, 24.337], [9.494, 0.659, 21.087], [6.566, 4.156, 23.234], [1.538, 4.134, 21.025], [10.378, 7.657, 24.764], [5.133, 4.155, 24.762], [2.689, 7.657, 24.713], [6.93, 2.514, 18.994], [9.273, 6.184, 18.852], [9.226, 9.404, 24.332], [2.723, 5.908, 22.756], [0.195, 2.407, 22.943], [5.442, 9.407, 22.944], [3.997, 7.405, 20.62], [9.228, 2.406, 24.333], [5.874, 0.659, 19.133], [0.298, 0.607, 19.56], [5.129, 0.656, 24.764], [2.808, 2.561, 20.581], [7.936, 0.657, 24.697], [10.376, 0.656, 24.761], [0.106, 7.645, 19.22], [9.685, 9.483, 19.102], [7.939, 4.158, 24.71], [6.809, 7.773, 21.148], [6.559, 0.656, 23.232], [7.97, 2.414, 22.749], [8.265, 9.41, 20.675], [0.198, 5.908, 22.948], [10.38, 4.154, 24.763], [1.84, 0.605, 21.079], [1.312, 0.656, 23.239], [9.227, 5.904, 24.335], [5.474, 0.57, 17.192], [4.142, 4.271, 21.002], [6.562, 7.656, 23.231], [4.546, 9.797, 19.883], [2.78, 5.759, 20.63], [1.756, 6.375, 18.977], [9.295, 7.639, 20.874], [2.721, 2.402, 22.757], [8.162, 5.88, 20.565], [5.443, 2.407, 22.944], [8.321, 2.439, 20.569], [5.432, 4.313, 17.287], [3.053, 4.533, 13.563], [0.359, 7.724, 14.57], [8.51, 9.933, 10.488], [9.277, 4.186, 20.565], [3.393, 3.147, 16.202], [5.304, 8.814, 15.541], [0.344, 4.135, 18.366], [3.398, 4.404, 18.721], [2.662, 8.65, 15.695], [9.035, 2.839, 14.174], [2.853, 0.753, 16.654], [1.811, 9.287, 18.909], [6.247, 2.328, 15.693], [7.854, 5.842, 16.441], [10.431, 1.072, 12.854]]}, "structure_after_r2SCAN": {"cell_angstrom": [10.5, 10.5, 30.0], "elements": "O O O O O O O O Si O Si O O O Si O Si O O Si O Si O O Si Si Si O O O Si O O O Si O Si O O O Si O O O O O O O O Si Si Si Si O Si O O O O Si O O Si O Si O Si O O O Si Si Hf O O Hf Hf O O O O Hf O O O O O Hf O Hf O O O O Hf O O Hf O Hf O Hf O O O O O O Hf O O O O Hf Hf Hf O Hf O O Hf O O O Hf O Hf O O O Hf Hf O O Hf O Hf O O O Hf O Hf O Cs Ba O O O Ba Ba O O O Ba O Ba Cs Ba", "tags": "001010101101101100101000000111100101010101101000101000101111001110101011212122221212212111121121211212122211222212112122112122122122112111121211111111111111111", "positions_angstrom": [[5.346, 7.885, 5.555], [6.791, 5.822, 5.955], [7.556, 7.658, 11.714], [0.037, 2.566, 6.771], [6.792, 6.941, 14.145], [3.437, 4.273, 8.19], [9.961, 4.728, 9.697], [1.665, 0.792, 5.802], [3.767, 8.48, 11.576], [6.15, 0.628, 10.263], [1.586, 2.216, 6.565], [7.34, 5.09, 9.962], [10.145, 7.788, 10.981], [2.336, 8.826, 7.301], [7.225, 10.188, 9.458], [0.007, 3.458, 12.0], [7.77, 0.373, 6.403], [4.191, 5.452, 5.931], [8.208, 4.54, 12.427], [1.474, 7.513, 7.777], [4.552, 1.818, 12.246], [8.383, 5.905, 6.225], [7.542, 0.557, 7.999], [5.347, 9.317, 7.751], [9.937, 8.491, 6.015], [5.214, 8.133, 8.866], [2.143, 9.734, 5.94], [10.224, 5.122, 14.1], [4.931, 7.862, 12.504], [4.107, 8.17, 10.007], [8.835, 8.648, 11.562], [5.153, 6.782, 7.95], [8.458, 3.424, 8.09], [4.216, 2.353, 9.737], [2.932, 2.97, 9.004], [2.248, 7.884, 11.82], [5.375, 6.476, 6.353], [2.337, 1.044, 13.635], [8.534, 5.994, 7.85], [9.331, 9.247, 12.95], [9.028, 3.075, 6.592], [3.627, 10.034, 11.875], [1.751, 3.361, 10.062], [8.937, 9.77, 6.104], [1.232, 5.641, 11.322], [9.098, 7.178, 5.478], [3.725, 9.862, 5.499], [1.899, 6.135, 6.998], [6.422, 3.051, 11.144], [8.52, 4.809, 8.96], [6.366, 7.022, 12.644], [2.922, 4.879, 6.759], [5.168, 9.394, 6.122], [10.449, 7.977, 7.469], [3.789, 0.627, 13.118], [0.84, 8.941, 5.236], [6.662, 8.629, 9.47], [3.293, 5.331, 16.282], [4.797, 0.221, 14.282], [3.995, 4.016, 16.956], [6.382, 10.398, 5.689], [2.355, 1.893, 7.951], [1.129, 7.188, 10.854], [5.876, 5.568, 12.01], [6.965, 4.528, 11.433], [8.192, 1.866, 5.895], [5.326, 1.911, 10.834], [2.261, 3.598, 5.967], [1.634, 7.271, 9.337], [8.988, 4.465, 5.74], [0.591, 4.277, 10.74], [9.484, 3.974, 13.302], [4.181, 1.912, 24.177], [1.921, 1.504, 18.783], [2.892, 3.665, 24.547], [5.768, 7.393, 19.32], [1.516, 3.664, 23.077], [0.394, 8.914, 22.781], [8.174, 5.407, 22.586], [8.168, 8.909, 22.586], [4.674, 1.596, 19.496], [4.178, 8.912, 24.178], [4.655, 7.381, 17.645], [5.647, 5.413, 22.779], [5.332, 7.162, 24.598], [7.008, 3.597, 20.922], [2.92, 8.912, 22.594], [5.7, 3.529, 19.315], [6.614, 5.479, 19.155], [2.683, 7.077, 17.149], [0.606, 7.145, 16.976], [8.138, 7.161, 24.539], [7.107, 0.174, 20.84], [7.16, 8.85, 18.842], [1.515, 7.165, 23.079], [9.716, 1.484, 18.753], [2.887, 0.162, 24.549], [3.018, 8.703, 20.508], [1.661, 7.163, 20.938], [4.184, 5.412, 24.175], [9.687, 0.175, 20.938], [6.767, 3.664, 23.072], [1.73, 3.654, 20.845], [10.578, 7.165, 24.602], [5.334, 3.663, 24.6], [2.89, 7.165, 24.55], [7.104, 2.042, 18.826], [9.449, 5.707, 18.71], [9.426, 8.912, 24.17], [2.924, 5.416, 22.594], [0.396, 1.914, 22.781], [5.642, 8.914, 22.782], [4.182, 6.922, 20.463], [9.428, 1.913, 24.171], [6.054, 0.19, 18.991], [0.471, 0.121, 19.416], [5.33, 0.164, 24.602], [2.992, 2.076, 20.437], [8.137, 0.165, 24.535], [10.577, 0.163, 24.599], [0.288, 7.163, 19.099], [9.87, 8.998, 18.942], [8.14, 3.666, 24.548], [7.002, 7.298, 20.977], [6.76, 0.164, 23.07], [8.17, 1.921, 22.587], [8.446, 8.924, 20.514], [0.399, 5.415, 22.786], [10.581, 3.662, 24.601], [2.03, 0.115, 20.915], [1.513, 0.164, 23.077], [9.428, 5.411, 24.173], [5.631, 0.155, 17.052], [4.327, 3.785, 20.835], [6.762, 7.164, 23.069], [4.738, 9.323, 19.752], [2.968, 5.277, 20.464], [1.936, 5.902, 18.8], [9.485, 7.161, 20.73], [2.922, 1.91, 22.595], [8.336, 5.399, 20.416], [5.644, 1.914, 22.781], [8.5, 1.955, 20.412], [5.632, 3.93, 17.141], [2.97, 4.253, 13.571], [0.398, 7.536, 14.552], [8.533, 9.895, 10.45], [9.456, 3.699, 20.4], [3.641, 2.749, 16.029], [5.418, 8.54, 15.49], [0.498, 3.665, 18.246], [3.585, 3.956, 18.556], [2.771, 8.254, 15.569], [9.082, 2.618, 14.05], [3.005, 0.395, 16.599], [2.014, 8.797, 18.746], [6.376, 1.978, 15.575], [7.966, 5.564, 16.348], [10.533, 0.927, 12.726]]}, "run_times": ["melt and quench of 2 cells with the learned potential PET-MAD, 64 runs (159 atoms): 1,975 to 6,452 s each on 4 vCPUs (AMD EPYC, Intel Xeon).", "r²SCAN relaxation, 127 runs (159 atoms): 155 to 1,009 s each on 16 vCPUs (AMD EPYC, Intel Xeon).", "HSE06 single point, 4 runs (159 atoms): 439 to 896 s each on 16 vCPUs (AMD EPYC, Intel Xeon).", "r²SCAN relaxation (159 atoms): 468 s on 16 vCPUs (AMD EPYC)."]}